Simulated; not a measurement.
{"formula": "Y6GeSe5", "space_group": "C2/m", "property": "optical response and colour of a metal", "method": {"name": "r²SCAN", "program": "dft", "known_error": "In our tests on 21 metals, its reflectance near 633 nm missed the measured one by 4 percentage points in the median, but by 19 to 28 in copper, TiN and AuAl₂, and in an earlier test by 38 in VN."}, "notes": ["The spectrum is that of independent particles, without local fields or spin–orbit coupling. The free electrons' damping isn't calculated, but taken as 0.1 eV. The transitions between bands are smeared by 0.1 eV, and their lifetimes, which would smooth peaks and dips, are left out.", "A reflectance is a flat surface's at normal incidence, and the colour is that of its mirror reflection in daylight. They and ε are means over polarisations. The film is free-standing and has that mean ε, and the sunlight is AM1.5G. The sphere is far smaller than the wavelength, and a value for a range is a mean over photon energy. The dip is the lowest clear local minimum from 390 to 750 nm, and its place is only rough.", "The lowest plasmon is taken as the first energy at which ε₁ rises through zero with an ε₂ under 2, or under 5 if that zero is sharp. The strongest peak of energy loss can lie far higher."], "structure": {"cell": {"a": 7.102, "b": 12.283, "c": 7.085, "beta": 109.45}, "sites": [["Y", "4i", 0.2406, 0, 0.7561], ["Y", "8j", 0.2417, 0.1617, 0.2428], ["Ge", "2a", 0, 0, 0], ["Se", "2d", 0, 0.5, 0.5], ["Se", "4g", 0, 0.3338, 0], ["Se", "4h", 0, 0.1701, 0.5]], "relaxed_in": "r²SCAN", "starting_structure": "a calculated one from the Alexandria database"}, "values": {"unscreened_plasma_energy_of_free_electrons_eV": 4.56, "least_unscreened_plasma_energy_over_polarisations_eV": 4.33, "polarisation_of_plasmon_and_onset": "none, as they are those of the mean ε", "lowest_plasmon_eV": 1.86, "interband_onset_eV": null, "width_of_clear_window_above_plasmon_eV": 0.0, "reflectance_percent": {"450 nm": 23, "550 nm": 19, "633 nm": 10, "650 nm": 12}, "permittivity_at_633_nm": {"ε1": 1.3, "ε2": 1.8}, "dip_in_reflectance": {"wavelength_nm": 630, "reflectance_percent": 10}, "interband_ε2": {"0.5 eV": 34, "0.75 eV": 8.3, "1 eV": 3.1, "1.25 eV": 1.7, "1.5 eV": 1.3, "2 eV": 1.7, "3 eV": 4.9, "5 eV": 6.5}, "colour_CIELAB": {"L*": 49, "a*": -10, "b*": -10, "C*": 15}, "sunlight_absorbed_by_an_opaque_piece_percent": 47, "daylight_through_a_10_nm_film_percent": 70, "width_of_hyperbolic_range_eV": 0.0, "absorption_of_a_small_sphere_in_water_um2_per_um3": {"400 to 700 nm": 18, "700 to 1350 nm": 27}, "mean_interband_ε2_from_800_to_2500_nm": 6.6}, "ground_state": {"method": "r²SCAN", "program": "dft", "energy_above_hull_meV_per_atom": 0, "magnetic_order": "none"}, "notes_on_the_results": {"notes": ["The free electrons' plasma energy is 4.56 eV (4.7 along b, 4.7 at 51° from c and 4.3 at 32° from a). With the transitions between bands, the lowest plasmon lies at 1.86 eV, where the mean ε₁ rises through zero and ε₂, with the free electrons' part, is 1.6.", "Up to 8 eV, the mean ε₂ of the transitions between bands has local peaks of 5.1 at 3.2 eV and 8.1 at 5.6 eV. It is already over 1 at 0.3 eV, the lowest energy that is looked at, so no onset is given. It is over 1 at the plasmon, so no clear window, in which it would stay under 1, opens there.", "At 633 nm, depending on the polarisation, the reflectance runs from 9 to 11%, a contrast of 3 points by the unrounded values.", "Between 0.5 and 5 eV, a small sphere of it in water absorbs with its most prominent peak at 1.63 eV, where its cross-section for each volume is 99 μm² per μm³ and ε is −3.6 + 1.7i for the polarisation that absorbs most. The sphere's plasmon needs ε₁ near −3.5 and a small ε₂.", "From 7.25 eV to 7.36 eV, ε₁ is negative for one polarisation and positive for another, and that is the widest of several such stretches. But to count as hyperbolic it has to be larger in size than ε₂ in both, and no such range is 0.05 eV wide. Within that stretch it comes nearest at 7.32 eV, where ε is −0.03 + 6.5i at 30° from a and 0.51 + 7.0i along b."]}, "run_times": {"this_property": ["r²SCAN single point with independent-particle optics (12 atoms, 6×6×6 k-mesh, 193 bands, k·p interpolation between the k-points): 78 s on 16 vCPUs (AMD EPYC)."]}}